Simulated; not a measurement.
{"formula": "CeRu4P12", "space_group": "Im-3", "property": "an insulator's band gap by Slater's half-occupation idea, a semilocal stand-in for GW", "method": {"name": "the DFT-1/2 method, starting from the crystal as relaxed in r²SCAN", "program": "VASP 6.6.1; Quantum ESPRESSO 7.5 for the free atoms' tabulated potentials", "in_general": "Ferreira, Marques and Teles's method (2008) adds to PBEsol the change in an atom's potential on losing half an electron, cut off to give the widest gap. It is self-consistent, without spin–orbit coupling. Against Tran and Blaha's measured gaps (2017), ours average 0.3 eV too wide for 32 semiconductors (at worst 1.0), and too narrow for five wide-gap oxides (0.5), seven wide-gap halides (1.0), and copper(I) oxide and halides (0.9). Quantum ESPRESSO's atomic code gives that change in the potential, and VASP the levels. Our own scripts trim the change, add it to the PAW data, choose the shells and radii, and find the band edges.", "caveats": ["The method is poor for magnets. In our tests the gaps of Fe₂O₃, MnO and NiO lay 0.6, 1.6 and 3.3 eV under the measured ones, Cr₂O₃'s wasn't widened, and CoO's and EuO's stayed closed. Both spins have the same correction here, but Doumont, Tran and Blaha (2019) did little better on the first five with one that depends on the spin. It can also err the other way: ferromagnetic GdN got a least direct gap of 1.9 eV, for a measured optical gap of 0.9 (Trodahl et al., 2007)."]}, "notes": ["The method is poor for magnets. In our tests the gaps of Fe₂O₃, MnO and NiO lay 0.6, 1.6 and 3.3 eV under the measured ones, Cr₂O₃'s wasn't widened, and CoO's and EuO's stayed closed. Both spins have the same correction here, but Doumont, Tran and Blaha (2019) did little better on the first five with one that depends on the spin. It can also err the other way: ferromagnetic GdN got a least direct gap of 1.9 eV, for a measured optical gap of 0.9 (Trodahl et al., 2007)."], "structure": {"cell": {"a": 8.065}, "sites": [["Ce", "2a", 0, 0, 0], ["Ru", "8c", 0.25, 0.25, 0.25], ["P", "24g", 0, 0.1436, 0.3567]], "relaxed_in": "r²SCAN", "starting_structure": "a calculated one from the Materials Project"}, "values": {"band_gap_in_PBEsol-1/2_in_eV": null, "excess_of_the_least_direct_gap_over_the_band_gap_in_PBEsol-1/2_in_eV": null}, "notes_on_the_results": {"notes": ["Band gap in PBEsol-1/2, by VASP, on the structure and in the magnetic order that r²SCAN gave: not settled, since a moment turned over or died, so that the magnetic order is no longer the ground state's. The state that it went to has a gap of 0.14 eV, which isn't counted.", "Moments within atomic spheres in PBEsol-1/2: Ce 0.03 μB (r²SCAN has 0.69)."]}, "run_times": {"this_calculation": ["VASP, PBEsol-1/2 ground state and band-edge search, with the coarser runs that choose the correction (34 atoms, 54 k-points, spin-polarised): 1.8 h on 16 vCPUs (AMD EPYC)."]}}